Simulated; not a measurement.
{"formula": "BaRuO3", "space_group": "P6_3/mmc", "property": "dilute substitutional solute", "of": {"solute": "Te"}, "method": {"name": "r²SCAN supercell, relaxed in a fixed cell and corrected for its strain", "program": "dft", "known_error": "In pure non-magnetic metals, plain r²SCAN missed 22 measured heats of solution by 0.13 eV on average and up to 0.5, 32 changes of volume by 0.6 Å³ and up to 3.8, with transition metals' the worst, and 18 bindings with a vacancy by 0.07 eV and up to 0.2, and all three heats at saturation were 0.3 to 0.7 eV too high; no compound was checked; no magnet was checked in this functional."}, "notes": ["One atom of Te took the place of one of Ru or Ba or O in an antiferromagnetic supercell of 60 atoms that repeats every 9.5 Å, and the atoms were relaxed in the fixed cell. Each of five unlike sites was calculated.", "An element's sites are numbered in the order in which the structure lists them.", "The remaining notes are on the crystal's structure and ground state.", "Without a U, r²SCAN can turn an insulating oxide or halide with moments into a metal.", "r²SCAN can give a metal moments that are too large, or that the real one lacks, and can choose the wrong order."], "caution": "Some of these results are doubtful; see the notes after them.", "structure": {"cell": {"a": 5.748, "c": 9.539}, "sites": [["Ba", "2a", 0, 0, 0], ["Ba", "2c", "1/3", "2/3", 0.25], ["Ru", "4f", "1/3", "2/3", 0.6152], ["O", "6g", 0.5, 0, 0], ["O", "6h", 0.821, 0.642, 0.25]], "relaxed_in": "r²SCAN", "starting_structure": "a calculated one from the Materials Project"}, "values": {"replaces": "Ru", "heat_of_solution_from_its_element_eV": -0.55, "chemical_potential_of_the_replaced_atom_for_that_heat_from_its_element_eV": -1.73, "heat_of_solution_at_saturation_eV": 1.43, "change_of_volume_Å3_per_solute_atom": 5.8}, "ground_state": {"method": "r²SCAN", "program": "dft", "energy_above_hull_meV_per_atom": 0, "magnetic_order": "antiferromagnetic"}, "notes_on_the_results": {"notes": ["Those differ slightly, which adds to the error of any difference between the runs, and can by itself fail a check.", "Its heat of solution on Ru is −0.55 eV, counted from trigonal Te (space group P3_121), so dissolving it gives off heat. That is for the growth of the host that favours the solute most, with a chemical potential, counted from the element at 0 K, of −1.73 eV for Ru, in equilibrium with O₂ gas at 1000 K and 1 bar and solid Ba₅Ru₃O₁₂ (structure by analogy). The heat would be 1.68 eV on Ba2, 2.31 eV on Ba1, 3.30 eV on O2 and 5.18 eV on O1, in the growth that favours each. So those differences needn't be site preferences. The Te prefers the site of Ru to that of Ba2 by 2.50 eV where the host is grown poorest in Ru, the site of Ru to that of Ba2 by 1.97 eV where it is poorest in Ba, and the site of Ru to that of Ba2 by 1.98 eV where it is poorest in O. At saturation the heat on Ru is 1.43 eV, with chemical potentials, counted from the elements at 0 K, of −0.48 eV for Te and −0.23 eV for Ru, in equilibrium with solid BaTeO₃ from the Materials Project. The higher the heat at saturation, the less dissolves.", "With the Te on Ru, relaxing moves the nearest atoms: 6 O by 0.07 Å inwards. The Te ends 0.04 Å off the site, and as nearest neighbours has 6 O at 1.90 to 1.96 Å. By the cell's stress and the host's bulk modulus, each atom of Te would swell the crystal by 5.8 Å³, or 43% of a mean atom's volume. For the fixed cell's strain, 0.01 eV has been taken off its energy there. The Te itself has next to no moment. The cell has a net moment of 2.40 μB.", "On Ba2 the Te would change the volume by +1.8 Å³, ends 0.86 Å off the site, and has 4 O at 2.06 Å. On Ba1 it would change the volume by +2.1 Å³, ends 0.51 Å off the site, and has 2 O at 2.02 Å. On O2 it would change the volume by +20.7 Å³, ends 0.65 Å off the site, and has 2 Ru at 2.54 Å and 2 O at 2.65 Å. On O1 it would change the volume by +29.5 Å³, ends 0.54 Å off the site, and has 2 Ru at 2.43 Å and 1 O at 2.78 Å.", "No site between the atoms was calculated. Each cell was relaxed again after the Te had been pushed 0.3 Å off its place, so that no symmetry could hold it. That lowered the cell's energy by 1.31 eV for the lone Te on Ba2, 0.89 eV for the lone Te on Ba1 and 0.15 eV for the lone Te on O1, and the results above are for those forms. A lower form may still have been missed. Zero-point motion and the entropy of vibrations are left out.", "The remaining notes are on the crystal's structure and ground state.", "The Ru ions lie on a symmetry axis and, by a rough count from the net moment, may have their d level partly filled, and no run started from a Jahn–Teller distortion that alternates from ion to ion. So r²SCAN could have missed a gap that needs such a distortion, or an order of the orbitals or charges.", "The ground state leaves out spin–orbit coupling, which is strong on Ru, and can change or remove the moments, and with them the order and any gap."]}, "run_times": {"this_property": ["Choice of a supercell: 1 s on 16 vCPUs (AMD EPYC).", "r²SCAN single point (20 atoms, 648 k-points, spin-polarised): 86 s on 4 vCPUs (Intel Xeon 6975P-C).", "r²SCAN single point, 10 runs (spin-polarised): from 29 s (20 atoms, 648 k-points) to 11 min (60 atoms, 6×6×6 k-mesh) on 16 vCPUs (AMD EPYC), summing to 51 min.", "r²SCAN relaxation in a fixed cell, 17 runs (60 atoms, 3×3×3 k-mesh, spin-polarised): from 39 s (5 steps) to 4.0 min (12 steps) on 16 vCPUs (AMD EPYC), summing to 33 min.", "r²SCAN relaxation in a fixed cell (60 atoms, 3×3×3 k-mesh, spin-polarised, 19 steps): 31 min on 16 vCPUs (AMD EPYC).", "Together these used 31 vCPU-hours.", "Its runs, timed or not, include those on the perfect crystal, but not any shared ones behind its elements' energies and its competing phases."]}}